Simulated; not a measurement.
{"step": "CH3C(O)CHC(CH2)O* + O* → CH2C(O)CHC(CH2)O* + OH*", "face": "Ni(111)", "about": "Part of a network of reactions for the thermal atomic layer deposition of Ni on itself. The slab was cut from the crystal at rev-vdW-DF2's lattice (a = 3.497 Å), and is 6.1 Å thick, with its lowest 50% of atoms held. It's a magnet in rev-vdW-DF2, with up to 0.7 μB on an atom, and the learned potentials that proposed its structures take no spin. In rev-vdW-DF2's tests of this slab with Cl, CO and an adatom, a finer k-mesh than the energies' moved an energy of adsorption by up to 0.01 eV (0.8%), a wider cell (where the site was the same) by 0.007 eV (0.4%), and more held layers by 0.01 eV (0.6%), where the percentages are of those energies' mean size. r²SCAN+rVV10 makes the clean slab a stronger magnet than rev-vdW-DF2 does (0.81 μB an atom against 0.65), and can stand apart on it: counted from CH₄ and H₂, it puts a C atom 0.48 eV higher, against at most 0.13 on the pure metals without spin.", "method": "Plane-wave PAW DFT in our DFT code. rev-vdW-DF2 made the structures and vibrations, from starts that learned potentials proposed, and r²SCAN+rVV10, optB88-vdW and RPBE are single points on those structures. optB88-vdW is close kin to rev-vdW-DF2, so their agreement shows little, and RPBE has no dispersion, so it binds large fragments too weakly. A star marks what is adsorbed. Each fragment is alone in its cell on a clean face, where a film that grows is crowded and rough. Energies are electronic, with no zero-point energy unless they say so. The slab is Ni64, with its lowest 32 atoms held, in a cell of 0.85 nm² by 22.5 Å, with a dipole correction. Its k-mesh is 2×2 shifted for structures and 3×3 shifted for energies, which are extrapolated from a Gaussian smearing of 0.2 eV. Each energy had a search for lower electronic states. rev-vdW-DF2's also tested for a magnet, and the other methods have spin only where it found one. Wavenumbers are with the slab held still, so by the reduced mass the stretch of a bond to one of its atoms is too low, by up to about half where that atom is much the lighter. Reactants and products are each at their lowest found, and apart, from runs that aren't among those timed here. Atoms count as bonded within 1.22 times the sum of their covalent radii plus 0.1 Å, and hollows of different stacking aren't told apart.", "search": "The learned potential PET-MAD began 18 scans and 40 guesses with the bonds half made, and refined the lowest, which it also tried at 24 other places. Another learned potential climbed from 32 copies of the lowest tops. DFT tried 3 of the lowest paths, and a lower one may exist. Moves between sites and conformers are taken to be faster than the step. One calculator jumped between all these structures, which is the likely cause of any warning on its trajectory's energy.", "known_errors": ["Against 15 barriers of small molecules on Ru, Rh, Ir and NiAl, derived from measurements (three are those of functionals that match molecular beams, one of them RPBE), the mean absolute error was 0.41 eV (46% of the mean size) in rev-vdW-DF2, 0.50 (55%) in r²SCAN+rVV10, 0.35 (39%) in optB88-vdW and 0.16 (18%) in RPBE. On average rev-vdW-DF2 put the 7 from the gas 0.56 eV (77%) too low, the 5 splittings on the surface 0.29 eV (31%) too low and the 3 recombinations 0.28 eV (22%) too high. In rev-vdW-DF2, 29 differences between them of over 0.2 eV (0.87 on average) were 58% off, and 86% had the right sign. So rev-vdW-DF2 missed our pass mark (0.2 eV and 25%, with differences under 50% off and 85% right in sign). RPBE met it. Trends between faces are barely tested. No measured case had a halogen, a precursor or a large ligand, or was on Mo or a silicide.", "A random 162 steps were searched again on PET-MAD alone, about three times as hard and from another seed. In rev-vdW-DF2 its top was over 0.1 eV lower (about 14% of a typical barrier) in 24, and that much higher in 11. Only 10 of the lower ones were converged saddles that lead to the products, and those were at most 0.5 eV lower.", "As a test of the program alone, VASP made r²SCAN+rVV10 single points on the same structures for 1099 steps of smaller fragments without spin. Its barriers differed from our DFT code's by a mean 0.004 eV (0.6% of their mean size), and by at most 0.03."], "outcome": "The top is a saddle that was converged on DFT's forces, with a negative curvature along its mode. DFT relaxations from its two sides gave the structures before and after it. Those could stop at 0.05 eV/Å, so either may be a shelf and no true minimum.", "top_above_the_reactants_eV": {"rev-vdW-DF2": 0.99, "r²SCAN+rVV10": 0.97, "optB88-vdW": 0.96, "RPBE": 0.94, "range": "0.05 eV, 5% of their mean size (0.03 eV without RPBE)"}, "reaction_energy_eV": {"rev-vdW-DF2": 0.19, "r²SCAN+rVV10": 0.02, "optB88-vdW": 0.25, "RPBE": 0.43, "range": "0.41 eV, 184% of their mean size (0.23 eV without RPBE)", "signs": "too near zero to tell"}, "rates": {"about": "By transition-state theory, at kT/h over the highest in free energy of the top and the two sides, with no tunnelling, diffusion or count of equivalent paths. Where two fragments meet, a constant is per site, and is to be multiplied by both coverages. The adsorbate's atoms vibrate harmonically on a rigid slab, with imaginary modes and those under 50 cm⁻¹ raised to that, which understates the entropy of what is loosely bound.", "°C": [200, 300, 400], "forward": {"rev-vdW-DF2_zero_point_change_to_the_top_eV": -0.12, "rev-vdW-DF2_prefactor_over_the_top_at_300_°C_per_s": "3.7e+12", "log10_rate_constant_per_s": {"rev-vdW-DF2": [3.2, 4.9, 6.0], "r²SCAN+rVV10": [3.4, 5.0, 6.2], "optB88-vdW": [3.5, 5.1, 6.3], "RPBE": [3.8, 5.4, 6.5], "range": [0.6, 0.5, 0.5], "range_without_RPBE": [0.3, 0.2, 0.3]}}, "backward": {"rev-vdW-DF2_zero_point_change_to_the_top_eV": -0.09, "rev-vdW-DF2_prefactor_over_the_top_at_300_°C_per_s": "1.0e+13", "log10_rate_constant_per_s": {"rev-vdW-DF2": [5.5, 6.8, 7.7], "r²SCAN+rVV10": [3.8, 5.4, 6.5], "optB88-vdW": [6.3, 7.5, 8.3], "RPBE": [8.5, 9.3, 9.9], "range": [4.7, 3.9, 3.4], "range_without_RPBE": [2.5, 2.1, 1.8]}}}, "in_rev-vdW-DF2": {"apart": {"CH3C(O)CHC(CH2)O*": "C to 1 Ni (×3); O to 2 Ni; O to 1 Ni", "O*": "O to 3 Ni", "CH2C(O)CHC(CH2)O*": "C to 1 Ni (×5); O to 2 Ni; O to 1 Ni", "OH*": "O to 3 Ni"}, "along_the_path": {"before": {"eV_against_the_top_on_the_structures_mesh": -0.82, "parting_C9–H11_Å": 1.1, "forming_H11–O14_Å": 2.71, "bonded": "C to 1 Ni (×3); O to 1 Ni (×2); O to 3 Ni"}, "top": {"eV_against_the_top_on_the_structures_mesh": 0.0, "parting_C9–H11_Å": 1.57, "forming_H11–O14_Å": 1.11, "bonded": "C to 1 Ni (×2); O to 1 Ni (×2); O to 3 Ni"}, "after": {"eV_against_the_top_on_the_structures_mesh": -0.01, "parting_C9–H11_Å": 1.82, "forming_H11–O14_Å": 1.03, "bonded": "C to 1 Ni (×2); O to 1 Ni (×2); O to 3 Ni"}}, "at_the_top": {"bonds_to_the_slab_Å": {"C1–Ni(s)": [1.99], "O5–Ni(s)": [1.9], "C6–Ni(s)": [2.03], "O13–Ni(s)": [1.92], "O14–Ni(s)": [1.91, 1.93, 1.93]}, "own_bonds_Å": {"C1–C4": 1.45, "C4–O5": 1.32, "C4–C6": 1.47, "C6–C8": 1.48, "C8–C9": 1.4, "C8–O13": 1.31}, "bader_charge_e": -1.61, "bader_charges_e": {"C1": -0.15, "C4": 0.62, "O5": -1.05, "C6": -0.14, "C8": 0.68, "C9": -0.16, "O13": -1.09, "O14": -1.03}, "work_function_eV": {"clean": 5.33, "with_it": 4.95}, "d_band_centre_of_the_bonded_atoms_when_clean_eV": -1.46, "moment_of_the_cell_μB": {"clean": 41.45, "with_it": 41.36}, "largest_move_of_a_slab_atom_Å": 0.11, "wavenumbers_cm-1": "451i 55 91 100 228 259 271 298 323 327 382 403 423 433 504 590 601 618 644 675 716 810 866 918 925 941 990 998 1100 1163 1234 1251 1289 1327 1398 1401 1551 2999 3026 3036 3088 3131", "structure_Å": "C1 0.00 0.00 2.08; H2 -0.82 0.60 2.48; H3 1.00 0.29 2.44; C4 -0.18 -1.44 2.01; O5 0.89 -2.21 1.97; C6 -1.48 -2.11 2.11; H7 -1.38 -3.12 2.52; C8 -2.71 -1.40 2.51; C9 -3.63 -1.99 3.39; H10 -4.43 -1.36 3.78; H11 -4.49 -2.63 2.24; H12 -3.30 -2.84 3.99; O13 -2.98 -0.24 1.96; O14 -4.98 -2.91 1.29; Ni(s) -0.08 -0.02 0.09; Ni(s) 1.19 -2.23 0.09; Ni(s) -1.35 -2.21 0.08; Ni(s) -2.59 -0.02 0.09; Ni(s) -5.02 -4.40 0.09; Ni(s) -6.28 -2.17 0.07; Ni(s) -3.79 -2.21 -0.06"}}, "run_times": ["a search for a fragment's poses with the learned potential PET-MAD (77 atoms): 592 s on 16 vCPUs (AMD EPYC).", "a search for a step's saddles with the learned potential PET-MAD (78 atoms): 827 s on 16 vCPUs (Intel Xeon).", "rev-vdW-DF2 search for a saddle and its ends in our DFT code, with the learned potential PET-MAD choosing the steps (78 atoms): 987 s on 16 vCPUs (AMD EPYC).", "rev-vdW-DF2 relaxation of a slab in our DFT code (64 atoms): 78 s on 16 vCPUs (AMD EPYC).", "rev-vdW-DF2 single point on a slab in our DFT code, with a search for lower electronic states, 3 runs (64 to 78 atoms): 145 to 368 s each on 16 vCPUs (AMD EPYC, Intel Xeon).", "r²SCAN+rVV10 single point on a slab in our DFT code, with a search for lower electronic states, 2 runs (64 to 78 atoms): 463 to 550 s each on 16 vCPUs (AMD EPYC, Intel Xeon).", "optB88-vdW single point on a slab in our DFT code, with a search for lower electronic states, 2 runs (64 to 78 atoms): 158 to 383 s each on 16 vCPUs (AMD EPYC, Intel Xeon).", "RPBE single point on a slab in our DFT code, with a search for lower electronic states, 2 runs (64 to 78 atoms): 289 to 316 s each on 16 vCPUs (Intel Xeon).", "searches for saddles and their ends with a learned potential, and not DFT (78 atoms): 11 s on one shared H100.", "rev-vdW-DF2 force constants of an adsorbate by finite differences in our DFT code, 3 runs (78 atoms): 630 to 2,600 s each on 16 vCPUs (Intel Xeon)."]}